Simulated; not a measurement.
{"formula": "SiC", "space_group": "P6_3mc", "property": "band gap's change with temperature", "method": {"name": "the non-adiabatic theory of Allen, Heine and Cardona, with r²SCAN's electrons and harmonic phonons from displaced atoms in a supercell, and a learned potential's thermal expansion", "program": "VASP 6.6.1, with our DFT code for the Born charges, the electronic permittivity and the expansion's effect on the gap; UPET 0.3.1 for the learned potentials; phonopy 4.13.0 to test the phonons; and our own scripts for the force constants, the longest polar waves, Fröhlich's estimate and the expansion", "known_error": "In our tests on tetrahedral group IV, III–V and II–VI semiconductors, 12 slopes near 300 K were typically 12% off measurement, mostly too gentle, and 15 zero-point shifts 40% off (most against the values in Miglio et al., arXiv:2011.12765), mostly too large in size, but other crystals may err far more: in LiH the method missed nearly all of the gap's measured fall from 0 to 300 K."}, "notes": ["Each shift, and each change of the cell, is from the static crystal, whose atoms are at rest. A band edge's shift is positive upward in energy. The edges' wave vectors are the ground state's, and a real or warm crystal may order its valleys otherwise. Excitons, spin–orbit coupling and the phonons' anharmonicity are left out.", "The thermal expansion is by the quasi-harmonic approximation to first order, in the learned potential PET-OMAD, on a structure that the potential relaxed and DFT didn't. Its strains are put on the cell that is given, and DFT gives their effect on the gap.", "Such potentials' expansions are typically 10 to 20% off measurement, and sometimes far more, and they often err on which axis expands more.", "The phonons were calculated in one supercell, of 72 atoms and with one wave vector for its electrons, and interpolated to a mesh of 28×28×8, with a correction for longer polar waves.", "The interpolation has the atoms' dipoles but not their quadrupoles, which overstates the piezoelectric coupling to sound, and can steepen the gap's fall by a few hundredths of a meV/K.", "Fröhlich's binding, αħω, is what the field of the polar phonons alone would give a carrier at its band edge, and is only for comparison. Its mass is the square of the mean of √m over directions and over the edge's bands, a polar phonon's energy from the edge.", "The gap at 300 K is the ground state's gap plus the shift, so it has that gap's error.", "The remaining notes are on the crystal's structure and ground state.", "A crystal with this formula and space group has been made, but this one began from another, predicted structure, and needn't have the same arrangement of atoms.", "The gap in r²SCAN is typically 20 to 30% too narrow, by our tests."], "caution": "The crystal's structure or ground state is in some doubt; see the notes after the results.", "structure": {"cell": {"a": 3.078, "c": 10.076}, "sites": [["Si", "2a", 0, 0, 0], ["Si", "2b", "1/3", "2/3", 0.25], ["C", "2a", 0, 0, 0.1874], ["C", "2b", "1/3", "2/3", 0.4381]], "relaxed_in": "r²SCAN", "starting_structure": "a calculated one from the Alexandria database"}, "values": {"slope_at_300_K_meV_per_K": -0.22, "zero_point_shift_meV": -209, "shift_at_300_K_meV": -241, "change_from_0_to_300_K_meV": -32, "band_gap_at_300_K_in_r²SCAN_eV": 2.36, "by_vibrations_at_a_fixed_lattice": {"slope_at_300_K_meV_per_K": -0.22, "zero_point_shift_meV": -203, "shift_at_300_K_meV": -234}, "by_thermal_expansion": {"slope_at_300_K_meV_per_K": -0.01, "zero_point_shift_meV": -6, "shift_at_300_K_meV": -7}, "valence_edge_at_a_fixed_lattice": {"at": "Γ", "slope_at_300_K_meV_per_K": 0.11, "zero_point_shift_meV": 111, "shift_at_300_K_meV": 128}, "conduction_edge_at_a_fixed_lattice": {"at": "M", "slope_at_300_K_meV_per_K": -0.1, "zero_point_shift_meV": -92, "shift_at_300_K_meV": -105}, "frohlich_coupling": {"hole": 0.61, "electron": 0.33}, "frohlich_binding_meV": {"hole": 74, "electron": 40}, "frohlich_mass_m_e": {"hole": 1.3, "electron": 0.37}, "mean_electronic_permittivity": 6.6, "mean_static_permittivity": 10.0, "mean_polar_phonon_meV": 121, "mean_phonon_meV": 75, "rms_displacement_along_one_axis_pm": {"C": {"0 K": 4.7, "300 K": 5.4}, "Si": {"0 K": 3.9, "300 K": 4.9}}, "volume_change_in_a_learned_potential_percent": {"0 K": 0.83, "300 K": 0.91}, "axes_change_at_300_K_in_a_learned_potential_percent": {"a": 0.28, "c": 0.33}}, "measured": ["Measured: band gap 3.26 eV (4H polytype).", "Measured: band gap 3.23 eV (4H, indirect).", "Measured: band gap 3.3 eV (4H, approximate).", "Measured: electronic permittivity 6.56 (4H, in the basal plane).", "Measured: electronic permittivity 6.56 (4-layer polytype, in the basal plane, long-wavelength limit of Cauchy fit to measured indices).", "Measured: electronic permittivity 6.78 (4-layer polytype, along c, fit to measured refractive indices).", "Measured: static permittivity 10 (4H, 298 K, undoped).", "Measured: static permittivity 9.8 (4H, 300 K).", "Measured: static permittivity 10 (4H, 300 K)."], "ground_state": {"method": "r²SCAN", "program": "our DFT code", "energy_above_hull_meV_per_atom": 0, "band_gap_eV": 2.6, "magnetic_order": "none"}, "notes_on_the_results": {"notes": ["A second learned potential, PET-MAD, gives its own expansion, likewise of a structure that it relaxed, which moves the gap by −4 meV at 0 K and −5 meV at 300 K, with a slope of −0.005 meV/K.", "Halving that mesh moves the shifts at 0 and 300 K by 5 and 3 meV, and the slope by 0.01 meV/K.", "In VASP's runs for the vibrations, the gap between the wave vectors of the ground state's edges is 2.61 eV before any shift.", "The remaining notes are on the crystal's structure and ground state.", "Another structure of this formula is level with the crystal within the error of its estimate. The estimate rests on a stored DFT result in VASP's r²SCAN, shifted by a fit to the scale of our DFT code's r²SCAN. Only the shift depends on a structure that a learned potential relaxed."]}, "run_times": {"this_property": ["Our DFT code, r²SCAN single point, 8 runs (8 atoms): from 2 s (192 k-points) to 7 s (576 k-points) on 4 vCPUs (AMD EPYC), summing to 33 s.", "Our DFT code, r²SCAN DFPT permittivity and Born charges with their ground state (8 atoms, 192 k-points, 256-point k-mesh for the field's response in a reduced basis): 39 s on 4 vCPUs (AMD EPYC).", "The learned potential PET-OMAD, relaxation, and quasi-harmonic phonons in supercells (8-atom unit cell): 1.7 min on 4 vCPUs (AMD EPYC).", "Our DFT code, r²SCAN single point with band energies, 7 runs (8 atoms, 192 k-points, bands at 46 k-points): 3 to 5 s each on 4 vCPUs (AMD EPYC), summing to 25 s.", "The learned potential PET-MAD, relaxation, and quasi-harmonic phonons in supercells (8-atom unit cell): 2.6 min on 4 vCPUs (AMD EPYC)."]}}